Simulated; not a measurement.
{"formula": "HgCd3Te4", "space_group": "P-43m", "property": "point defect", "of": {"defect": "Li on Hg's site"}, "method": {"name": "HSE06 supercell at one k-point, with the atoms held where r²SCAN+rVV10 left them after a search in PBEsol, and corrected for its size", "program": "VASP 6.6.1, with our DFT code for the band gap and the permittivities, and pydefect 0.10.1 for the correction", "known_error": "Only two deep acceptors' levels were checked, which were 0.06 and 0.13 eV deeper than measured."}, "notes": ["Charges from +1 to −1 were calculated, in a supercell of 48 atoms whose images lie 11.3 Å apart. There, at one mean-value k-point, away from Γ, VASP relaxed eight defect structures with PBEsol, and then, with r²SCAN+rVV10, the best at each charge that the defect held. A relaxation stops, often at its first step in the second functional, once it is predicted to gain under 4 meV more in the first or 8 meV in the second, and that gain is counted. One that runs out of steps may have up to 50 meV left. The size correction (after Kumagai and Oba) uses a static permittivity of 13.2.", "A shallow level's depth isn't the hybrid's own, since the model takes its mass and permittivity from the study in r²SCAN.", "The remaining notes are on the crystal's structure and ground state.", "The ground state's two gaps alone don't show whether spin–orbit coupling has inverted the bands.", "Without spin–orbit coupling, a narrow gap in r²SCAN+rVV10 of a compound of Sb, Te, Hg or Tl can be too wide as well as too narrow.", "With spin–orbit coupling a gap in r²SCAN+rVV10 is usually too narrow, unless the bands are inverted, so it needn't be nearer the real one than the gap without."], "caution": "Some of these results are doubtful; see the notes after them.", "structure": {"cell": {"a": 6.519}, "sites": [["Hg", "1a", 0, 0, 0], ["Cd", "3c", 0, 0.5, 0.5], ["Te", "4e", 0.2506, 0.2506, 0.2506]], "relaxed_in": "r²SCAN+rVV10", "starting_structure": "an ordered model of a disordered alloy, made by putting other elements into a structure from the Materials Project or the Crystallography Open Database and relaxing it with the learned potential PET-OMat"}, "values": {"host_band_gap_eV": 1.12, "stable_charges": [0, -1], "transition_levels": [{"charges": "0/-1", "above_valence_band_eV": 0.04, "below_conduction_band_eV": 1.08, "kind": "shallow acceptor"}]}, "ground_state": {"method": "r²SCAN+rVV10", "program": "our DFT code", "energy_above_hull_meV_per_atom": 4, "magnetic_order": "none"}, "notes_on_the_results": {"notes": ["VASP then ran HSE06 on two of the defect's structures and on the perfect cell, with the atoms held. Those are the states that were stable in r²SCAN or might become so, and the hybrid hasn't tested any other charge. The valence-band top is the perfect cell's highest level, moved by r²SCAN's step from its k-point to the true top, and the gap of 1.1 eV is HSE06's by our DFT code. These values leave out spin–orbit coupling, which narrows the ground state's gap by 0.26 eV.", "As the Fermi level rises through the gap, the defect's charge goes from 0 to −1. (0/−1) is shallow: no deeper state of its hole was found, and a hydrogen-like model with a calculated band mass of 0.52 free-electron masses binds it by roughly 0.041 eV. No positive state was found to be stable in the gap.", "Counting from the valence-band top, the study from r²SCAN+rVV10's energies, in the same gap, has (0/−1) shallow, about 0.041 eV from the valence-band top by a hydrogen-like model.", "At a charge of −1, it has 4 Te at 2.73 Å, where Hg had 4 Te at 2.83 Å.", "In HSE06 some of the charge is in a band at a charge of 0, so that state is left out.", "These further numbers aren't settled. A state at a charge of 0 isn't counted, since some of the charge is in a band. If it is counted, then by HSE06's own states, at 0 and −1, (0/−1) lies 0.26 eV inside the valence band. The energy of so spread a hole depends on the cell. At its one k-point, the perfect crystal's highest filled level lies 0.47 eV below the valence-band top, and the hole gains up to 0.08 eV by exchange with itself.", "Places off the site weren't searched at a charge of −1, and so small an ion may lie lower at one. Only the nearest neighbours are listed, so longer bonds may be left out.", "Another form of this crystal is 1 meV per atom lower, so this one may be unstable to a distortion that this supercell can't hold."]}, "run_times": {"this_property": ["Our DFT code, r²SCAN single point, 2 runs (8 atoms): 6 s (32 k-points) and 10 s (128 k-points) on 4 vCPUs (AMD EPYC).", "Our DFT code, r²SCAN single point with band energies, 3 runs (8 atoms, 5×5×5 k-mesh): from 9 s (bands at 2 k-points) to 16 s (bands at 36 k-points) on 4 vCPUs (AMD EPYC), summing to 35 s.", "Our DFT code, HSE06 single point (8 atoms, 54 k-points): 28 s on 16 vCPUs (AMD EPYC).", "Our DFT code, r²SCAN DFPT Γ-point phonons, permittivity and Born charges with their ground state (8 atoms, 128 k-points, 128-point k-mesh for the density and further k-points of its own for the field's response): 70 s on 16 vCPUs (AMD EPYC).", "pydefect, finite-size charge corrections, 8 runs: 2 to 3 s each on 4 vCPUs (AMD EPYC), summing to 20 s.", "Its runs, timed or not, include those on the perfect crystal, and the semilocal search for the defect's structures."]}}